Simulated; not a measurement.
{"series": "exchange with a surface group, as the crystal changes (reaction: AsH₃(g) + Cl* → AsH₂* + HCl(g); face: (111)A-2×2; cover of the other sites: none; other atom's group: H)", "what_changes": "the crystal", "about": "These values are gathered from the members' own records, and the series may have further members that aren't given here. A pair of members is compared in the methods that have both. The methods disagree on it if two put it in opposite orders, each by more than any stated margin, and it's otherwise too close to tell if one is within that margin. Signs are counted likewise. A percentage is null where the mean size is within the margin. Agreement between methods doesn't show that they're right.", "quantities": [{"quantity": "the barrier from the lowest earlier minimum on the surface to the saddle, in eV", "methods_and_checks": ["Plane-wave PAW DFT on slabs in the DFT code, with no zero-point terms. A learned potential proposed the structures, r²SCAN+rVV10 converged them, and any other method is a single point on those. This sort of step hasn't been checked against measurements. Where 17 of our saddles' energies from the gas were set against experiments, mostly for small molecules on silicon and metals, r²SCAN+rVV10 was off by 0.38 eV on average (70% of their mean size), and too low in 16. On the same structures the error was 0.30 eV (55%) in rev-vdW-DF2, 0.28 eV (51%) in RPBE. RPBE has no dispersion term, so can put a state that dispersion binds, as it does a large adsorbed molecule, far too high. The methods' agreement is therefore also counted without it."], "members": [{"member": "GaAs, at a surface Ga atom", "note": "Its own record lists a doubt. It counts from the gas bound at another site.", "r²SCAN+rVV10": 1.36, "HSE06-D3(BJ)": 1.43, "rev-vdW-DF2": 1.24, "RPBE": 1.31, "ωB97M-V": 1.62}, {"member": "InP, at a surface In atom", "note": "Its own record lists a doubt. It counts from the gas bound at another site. Its saddle is very loose, or another motion's.", "r²SCAN+rVV10": 1.12, "HSE06-D3(BJ)": 1.11, "rev-vdW-DF2": 1.01, "RPBE": 1.01, "ωB97M-V": 1.17}], "agreement": {"margin": 0.03, "all methods but RPBE": {"on_each_member's_sign": {"agree": 2, "disagree": 0}, "on_each_pair's_order": {"agree": 1, "disagree": 0}}, "all methods": {"on_each_member's_sign": {"agree": 2, "disagree": 0}, "on_each_pair's_order": {"agree": 1, "disagree": 0}}, "HSE06-D3(BJ) against r²SCAN+rVV10": {"on_each_member's_sign": {"agree": 2, "disagree": 0}, "on_each_pair's_order": {"agree": 1, "disagree": 0}, "mean_difference": 0.03, "mean_absolute_difference_as_percent_of_the_mean_size": 3.2, "mean_absolute_difference_in_changes_between_members_as_percent_of_their_mean_size": 33.3}, "rev-vdW-DF2 against r²SCAN+rVV10": {"on_each_member's_sign": {"agree": 2, "disagree": 0}, "on_each_pair's_order": {"agree": 1, "disagree": 0}, "mean_difference": -0.115, "mean_absolute_difference_as_percent_of_the_mean_size": 9.3, "mean_absolute_difference_in_changes_between_members_as_percent_of_their_mean_size": 4.2}, "ωB97M-V against r²SCAN+rVV10": {"on_each_member's_sign": {"agree": 2, "disagree": 0}, "on_each_pair's_order": {"agree": 1, "disagree": 0}, "mean_difference": 0.155, "mean_absolute_difference_as_percent_of_the_mean_size": 12.5, "mean_absolute_difference_in_changes_between_members_as_percent_of_their_mean_size": 87.5}, "RPBE against r²SCAN+rVV10": {"on_each_member's_sign": {"agree": 2, "disagree": 0}, "on_each_pair's_order": {"agree": 1, "disagree": 0}, "mean_difference": -0.08, "mean_absolute_difference_as_percent_of_the_mean_size": 6.5, "mean_absolute_difference_in_changes_between_members_as_percent_of_their_mean_size": 25.0}}}, {"quantity": "the largest rise on the whole way from the reactants to the products, any desorption included, in eV", "methods_and_checks": ["Plane-wave PAW DFT on slabs in the DFT code, with no zero-point terms. A learned potential proposed the structures, r²SCAN+rVV10 converged them, and any other method is a single point on those. This sort of step hasn't been checked against measurements. Where 17 of our saddles' energies from the gas were set against experiments, mostly for small molecules on silicon and metals, r²SCAN+rVV10 was off by 0.38 eV on average (70% of their mean size), and too low in 16. On the same structures the error was 0.30 eV (55%) in rev-vdW-DF2, 0.28 eV (51%) in RPBE. RPBE has no dispersion term, so can put a state that dispersion binds, as it does a large adsorbed molecule, far too high. The methods' agreement is therefore also counted without it."], "members": [{"member": "GaAs, at a surface Ga atom", "note": "Its own record lists a doubt. It counts from the gas bound at another site.", "r²SCAN+rVV10": 1.66, "HSE06-D3(BJ)": 1.7, "rev-vdW-DF2": 1.44, "RPBE": 1.31, "ωB97M-V": 1.71}, {"member": "InP, at a surface In atom", "note": "Its own record lists a doubt. It counts from the gas bound at another site.", "r²SCAN+rVV10": 1.52, "HSE06-D3(BJ)": 1.52, "rev-vdW-DF2": 1.32, "RPBE": 1.01, "ωB97M-V": 1.56}], "agreement": {"margin": 0.03, "all methods but RPBE": {"on_each_member's_sign": {"agree": 2, "disagree": 0}, "on_each_pair's_order": {"agree": 1, "disagree": 0}}, "all methods": {"on_each_member's_sign": {"agree": 2, "disagree": 0}, "on_each_pair's_order": {"agree": 1, "disagree": 0}}, "HSE06-D3(BJ) against r²SCAN+rVV10": {"on_each_member's_sign": {"agree": 2, "disagree": 0}, "on_each_pair's_order": {"agree": 1, "disagree": 0}, "mean_difference": 0.02, "mean_absolute_difference_as_percent_of_the_mean_size": 1.3, "mean_absolute_difference_in_changes_between_members_as_percent_of_their_mean_size": 28.6}, "rev-vdW-DF2 against r²SCAN+rVV10": {"on_each_member's_sign": {"agree": 2, "disagree": 0}, "on_each_pair's_order": {"agree": 1, "disagree": 0}, "mean_difference": -0.21, "mean_absolute_difference_as_percent_of_the_mean_size": 13.2, "mean_absolute_difference_in_changes_between_members_as_percent_of_their_mean_size": 14.3}, "ωB97M-V against r²SCAN+rVV10": {"on_each_member's_sign": {"agree": 2, "disagree": 0}, "on_each_pair's_order": {"agree": 1, "disagree": 0}, "mean_difference": 0.045, "mean_absolute_difference_as_percent_of_the_mean_size": 2.8, "mean_absolute_difference_in_changes_between_members_as_percent_of_their_mean_size": 7.1}, "RPBE against r²SCAN+rVV10": {"on_each_member's_sign": {"agree": 2, "disagree": 0}, "on_each_pair's_order": {"agree": 1, "disagree": 0}, "mean_difference": -0.43, "mean_absolute_difference_as_percent_of_the_mean_size": 27.0, "mean_absolute_difference_in_changes_between_members_as_percent_of_their_mean_size": 114.3}}}, {"quantity": "the saddle's energy from the gas, in eV", "methods_and_checks": ["Plane-wave PAW DFT on slabs in the DFT code, with no zero-point terms. A learned potential proposed the structures, r²SCAN+rVV10 converged them, and any other method is a single point on those. This sort of step hasn't been checked against measurements. Where 17 of our saddles' energies from the gas were set against experiments, mostly for small molecules on silicon and metals, r²SCAN+rVV10 was off by 0.38 eV on average (70% of their mean size), and too low in 16. On the same structures the error was 0.30 eV (55%) in rev-vdW-DF2, 0.28 eV (51%) in RPBE. RPBE has no dispersion term, so can put a state that dispersion binds, as it does a large adsorbed molecule, far too high. The methods' agreement is therefore also counted without it."], "members": [{"member": "GaAs, at a surface Ga atom", "note": "Its own record lists a doubt.", "r²SCAN+rVV10": 0.69, "HSE06-D3(BJ)": 0.61, "rev-vdW-DF2": 0.72, "RPBE": 1.19, "ωB97M-V": 0.95}, {"member": "InP, at a surface In atom", "note": "Its own record lists a doubt. Its saddle is very loose, or another motion's.", "r²SCAN+rVV10": 0.55, "HSE06-D3(BJ)": 0.44, "RPBE": 0.94, "ωB97M-V": 0.6}]}, {"quantity": "the adsorption energy, in eV", "methods_and_checks": ["Plane-wave PAW DFT on slabs in the DFT code, with no zero-point terms. A learned potential proposed the structures, r²SCAN+rVV10 converged them, and any other method is a single point on those. This sort of step hasn't been checked against measurements. Where 17 of our saddles' energies from the gas were set against experiments, mostly for small molecules on silicon and metals, r²SCAN+rVV10 was off by 0.38 eV on average (70% of their mean size), and too low in 16. On the same structures the error was 0.30 eV (55%) in rev-vdW-DF2, 0.28 eV (51%) in RPBE. RPBE has no dispersion term, so can put a state that dispersion binds, as it does a large adsorbed molecule, far too high. The methods' agreement is therefore also counted without it."], "members": [{"member": "GaAs, at a surface Ga atom", "note": "Its own record lists a doubt.", "r²SCAN+rVV10": -0.68, "HSE06-D3(BJ)": -0.82, "rev-vdW-DF2": -0.53, "RPBE": -0.12, "ωB97M-V": -0.68}, {"member": "InP, at a surface In atom", "note": "Its own record lists a doubt.", "HSE06-D3(BJ)": -0.67, "rev-vdW-DF2": -0.45, "RPBE": -0.07, "ωB97M-V": -0.57}]}, {"quantity": "the reaction energy, in eV", "methods_and_checks": ["Plane-wave PAW DFT on slabs in the DFT code, with no zero-point terms. A learned potential proposed the structures, r²SCAN+rVV10 converged them, and any other method is a single point on those. This sort of step hasn't been checked against measurements. Where 17 of our saddles' energies from the gas were set against experiments, mostly for small molecules on silicon and metals, r²SCAN+rVV10 was off by 0.38 eV on average (70% of their mean size), and too low in 16. On the same structures the error was 0.30 eV (55%) in rev-vdW-DF2, 0.28 eV (51%) in RPBE. RPBE has no dispersion term, so can put a state that dispersion binds, as it does a large adsorbed molecule, far too high. The methods' agreement is therefore also counted without it."], "members": [{"member": "GaAs, at a surface Ga atom", "note": "Its own record lists a doubt.", "r²SCAN+rVV10": 0.6, "HSE06-D3(BJ)": 0.48, "rev-vdW-DF2": 0.55, "RPBE": 0.6, "ωB97M-V": 0.61}, {"member": "InP, at a surface In atom", "note": "Its own record lists a doubt.", "r²SCAN+rVV10": 0.59, "HSE06-D3(BJ)": 0.48, "rev-vdW-DF2": 0.53, "RPBE": 0.58, "ωB97M-V": 0.6}], "agreement": {"margin": 0.03, "all methods but RPBE": {"on_each_member's_sign": {"agree": 2, "disagree": 0}, "on_each_pair's_order": {"agree": 0, "disagree": 0, "too_close_to_tell": 1}}, "all methods": {"on_each_member's_sign": {"agree": 2, "disagree": 0}, "on_each_pair's_order": {"agree": 0, "disagree": 0, "too_close_to_tell": 1}}, "HSE06-D3(BJ) against r²SCAN+rVV10": {"on_each_member's_sign": {"agree": 2, "disagree": 0}, "on_each_pair's_order": {"agree": 0, "disagree": 0, "too_close_to_tell": 1}, "mean_difference": -0.115, "mean_absolute_difference_as_percent_of_the_mean_size": 19.3, "mean_absolute_difference_in_changes_between_members_as_percent_of_their_mean_size": null}, "rev-vdW-DF2 against r²SCAN+rVV10": {"on_each_member's_sign": {"agree": 2, "disagree": 0}, "on_each_pair's_order": {"agree": 0, "disagree": 0, "too_close_to_tell": 1}, "mean_difference": -0.055, "mean_absolute_difference_as_percent_of_the_mean_size": 9.2, "mean_absolute_difference_in_changes_between_members_as_percent_of_their_mean_size": null}, "ωB97M-V against r²SCAN+rVV10": {"on_each_member's_sign": {"agree": 2, "disagree": 0}, "on_each_pair's_order": {"agree": 0, "disagree": 0, "too_close_to_tell": 1}, "mean_difference": 0.01, "mean_absolute_difference_as_percent_of_the_mean_size": 1.7, "mean_absolute_difference_in_changes_between_members_as_percent_of_their_mean_size": null}, "RPBE against r²SCAN+rVV10": {"on_each_member's_sign": {"agree": 2, "disagree": 0}, "on_each_pair's_order": {"agree": 0, "disagree": 0, "too_close_to_tell": 1}, "mean_difference": -0.005, "mean_absolute_difference_as_percent_of_the_mean_size": 0.8, "mean_absolute_difference_in_changes_between_members_as_percent_of_their_mean_size": null}}}]}